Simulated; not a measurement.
{"formula": "CdHPO3", "space_group": "R-3", "property": "lattice thermal conductivity", "of": {"temperature_K": 300}, "method": {"name": "the phonons' Boltzmann equation with three-phonon, four-phonon and isotope scattering, and wave-like tunnelling between branches, on forces from r²SCAN", "program": "The DFT code, phono3py 4.13 and FourPhonon 1.3, with our own scripts for the force constants", "known_error": "In our test of r²SCAN near 300 K on 44 crystals that are bonded in three dimensions, it lay typically 13% above single crystals' measured values and 50% above polycrystals', and one in ten was off by a factor of 2. None of those was a metal or a magnet, or held hydrogen."}, "notes": ["The conductivity is a mean over directions, for the perfect lattice as it is at 0 K, whether or not that survives to this temperature.", "The force constants were fitted to the forces in 48 randomly displaced supercells, with Born charges found by perturbation theory with r²SCAN.", "The strongest bonds set the cubic forces' share, which says little of a loosely held atom.", "The carriers' medians are weighted by the heat that each mode carries, and that of the free path needn't be the product of the other two. These medians follow whichever modes still carry the heat, so more scattering can raise them.", "Branches are counted from the lowest at each wavevector.", "The phonons' mesh has 135 wavevectors, and a listed mode's share of the heat is that of all its equivalent wavevectors together. The modes nearest Γ also stand for the longer waves that the mesh misses, so their shares, and those of the lowest frequencies, depend on the mesh.", "Tunnelling between branches is in the conductivity, and is left out of the shares of the heat and of the medians.", "Hydrogen's zero-point motion is large, and its effect on the force constants is left out. In our test, r²SCAN gave LiH 1.5 times its measured conductivity, and NaH 3 times a pressed pellet's.", "Wavevectors q are in the reciprocal axes of the conventional cell. After ≡ comes the shortest equivalent one.", "The remaining notes are on the crystal's structure and ground state.", "The gap in r²SCAN is typically 20 to 30% too narrow, by our tests."], "values": {"conductivity_W_per_m_K": 1.9, "conductivity_by_axis_W_per_m_K": {"a": 1.8, "b": 1.8, "c": 2.1}, "isotopically_pure_conductivity_W_per_m_K": 1.9, "conductivity_in_100_nm_grains_W_per_m_K": 1.5, "conductivity_by_axis_within_one_100_nm_grain_W_per_m_K": {"a": 1.4, "b": 1.4, "c": 1.6}, "frequency_below_which_heat_is_carried_in_100_nm_grains_cm-1": {"50%": 43, "90%": 113}, "percent_of_heat_by_the_lowest_three_branches_in_100_nm_grains": 80, "lattice_thermal_diffusivity_mm2_per_s": 0.93, "isochoric_heat_capacity_MJ_per_m3_K": 2.07, "heat_carriers": {"median_free_path_nm": 27, "median_speed_km_per_s": 2.4, "median_lifetime_ps": 9.1, "percent_of_heat_capacity_that_carries_half_the_heat": 0.6}, "frequency_below_which_heat_is_carried_cm-1": {"50%": 39, "90%": 85}, "percent_of_heat_by_frequency_cm-1": {"0 to 40": 52, "40 to 60": 32, "60 to 80": 6, "80 to 100": 2, "100 to 120": 2, "120 to 140": 1, "140 to 160": 1, "160 to 180": 1, "over 180": 5}, "percent_of_heat_by_branch": {"1": 35, "2": 30, "3": 21, "4": 1, "5": 1, "6": 1, "7 to 108": 11}, "modes_that_carry_the_most_heat": [{"branch": 1, "at": "q = (1/3, 0, 0)", "equivalent_wavevectors": 6, "frequency_cm-1": 21, "speed_km_per_s": 2.6, "lifetime_ps": 28, "percent_of_heat": 9.8}, {"branch": 3, "at": "q = (1/3, 0, 0)", "equivalent_wavevectors": 6, "frequency_cm-1": 43, "speed_km_per_s": 4.1, "lifetime_ps": 9.1, "percent_of_heat": 7.6}, {"branch": 2, "at": "q = (1/3, 0, 0)", "equivalent_wavevectors": 6, "frequency_cm-1": 24, "speed_km_per_s": 2.9, "lifetime_ps": 16, "percent_of_heat": 6.8}, {"branch": 2, "at": "q = (0, 1/3, 1/5)", "equivalent_wavevectors": 6, "frequency_cm-1": 27, "speed_km_per_s": 2.0, "lifetime_ps": 31, "percent_of_heat": 5.4}, {"branch": 1, "at": "q = (1/3, 0, 1/5)", "equivalent_wavevectors": 6, "frequency_cm-1": 29, "speed_km_per_s": 2.5, "lifetime_ps": 19, "percent_of_heat": 4.8}, {"branch": 3, "at": "q = (0, 0, 1/5)", "equivalent_wavevectors": 2, "frequency_cm-1": 37, "speed_km_per_s": 4.4, "lifetime_ps": 16, "percent_of_heat": 4.6}, {"branch": 3, "at": "q = (1/3, 0, 1/5)", "equivalent_wavevectors": 6, "frequency_cm-1": 53, "speed_km_per_s": 3.6, "lifetime_ps": 6.9, "percent_of_heat": 3.7}, {"branch": 1, "at": "q = (0, 1/3, 1/5)", "equivalent_wavevectors": 6, "frequency_cm-1": 24, "speed_km_per_s": 2.0, "lifetime_ps": 21, "percent_of_heat": 3.5}], "heat_capacity_weighted_anharmonic_linewidth_percent_of_frequency": 3.4, "cubic_forces_at_classical_thermal_displacements_percent_of_harmonic": 15, "four_phonon_percent_of_heat_carrying_phonons_scattering": 14, "tunnelling_percent_of_conductivity": 19}, "structure": {"cell": {"a": 13.575, "c": 8.393}, "sites": [["Cd", "18f", 0.0488, 0.271, 0.0937], ["H", "18f", 0.022, 0.9092, 0.3839], ["P", "18f", 0.0218, 0.1876, 0.7133], ["O", "18f", 0.0123, 0.732, 0.3636], ["O", "18f", 0.0322, 0.8527, 0.1221], ["O", "18f", 0.0888, 0.8488, 0.7203]], "relaxed_in": "r²SCAN", "starting_structure": "a measured one from the Crystallography Open Database"}, "ground_state": {"method": "r²SCAN", "program": "dft", "energy_above_hull_meV_per_atom": 0, "magnetic_order": "none"}, "notes_on_the_results": {"notes": ["The conductivity would be 14% higher without four-phonon scattering, and unchanged in the relaxation-time approximation.", "Our own correction for the longest sound waves, which phono3py's mesh samples poorly, gives 18% of the conductivity.", "The grains' walls are taken to scatter every phonon. The conductivity in grains includes 0.36 W/(m K) of tunnelling, which was calculated again with the walls' scattering added to the modes' widths. The values by axis within one grain include tunnelling.", "Tunnelling isn't calculated again for the mean values without four-phonon scattering and with one isotope of each element, but is held at 0.36 W/(m K).", "By the fitted force constants, the lowest optical mode at Γ is 64 cm⁻¹, moving the atoms mostly perpendicular to c, with 83% of its kinetic energy on Cd and 13% on O; and the lowest mode of the waves that double the cell, at q = (0, 1/2, 1) ≡ (1/2, 1/2, 0), is 38 cm⁻¹, with 64% of its kinetic energy on Cd, 23% on O and 13% on P. Under 40 cm⁻¹ the fit can be off by tens of cm⁻¹, and can hide a weak instability. A mode can be low because its atoms are heavy, so these shares needn't show which atom is held most loosely.", "A separate calculation of its harmonic spectrum, by frozen waves, found no imaginary mode at its own wavevectors."]}, "run_times": {"this_property": ["Drawing of randomly displaced supercells: 4 s on 4 vCPUs (AMD EPYC).", "r²SCAN single point, 52 runs: from 8 s (108 atoms, 2 k-points) to 56 s (180 atoms, 2×2×2 k-mesh) on 16 vCPUs (AMD EPYC), summing to 18 min.", "r²SCAN DFPT permittivity and Born charges with their ground state (36 atoms, 3×3×3 k-mesh, further k-points of its own for the field's response): 23 s on 16 vCPUs (AMD EPYC).", "phono3py and FourPhonon, phonon Boltzmann transport with three-phonon scattering and randomly sampled four-phonon processes, after a fit of force constants to given forces (36 atoms, 135 three-phonon q-points): 15 min on 16 vCPUs (AMD EPYC).", "Together these used 9.0 vCPU-hours."]}}